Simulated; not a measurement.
{"formula": "As2S3", "space_group": "P-1", "property": "point defect", "of": {"defect": "O on S's site", "site": ["S", "2i", 0.2427, 0.3802, 0.2523]}, "method": {"name": "r²SCAN+rVV10 supercell at one k-point, searched from several starting structures in PBEsol, corrected for its size, and set against HSE06's band edges", "program": "VASP 6.6.1, with our DFT code for the band edges and the permittivity, and pydefect 0.10.1 for the correction", "known_error": "This sort of defect wasn't checked systematically, but donors' levels deeper than 0.1 eV were 0.4 eV from measured ones on average, and anion vacancies' 0.6 eV; formation energies were 0.5 eV off for Schottky and Frenkel pairs, nearly all in halides, and a like calculation of neutral oxygen vacancies was 0.8 eV off."}, "notes": ["O₂ is taken as no richer than at 1000 K and 1 bar, and all else is at 0 K.", "The remaining notes are on the crystal's structure and ground state.", "A real form can lie above another if it is made at high pressure or temperature. DFT can also misrank two forms, as r²SCAN puts rutile above anatase, and hcp Co above bcc.", "The gap in r²SCAN+rVV10 is typically 20 to 30% too narrow, by our tests."], "caution": "Some of these results are doubtful; see the notes after them.", "values": {"host_band_gap_eV": 2.64, "stable_charges": [0, -2], "transition_levels": [{"charges": "0/-2", "above_valence_band_eV": 2.49, "below_conduction_band_eV": 0.15}], "formation_energy_with_fermi_level_at_valence_band_top_eV": {"0": 0.29, "-1": 3.28, "-2": 5.27}, "formation_energy_with_fermi_level_in_mid_gap_eV": 0.29, "growth_for_these_energies": {"favours_the_defect": "most", "chemical_potentials_from_elements_at_0_K_eV": {"O": -2.12, "S": -0.23}, "in_equilibrium_with": ["solid As₂O₃ from the Materials Project"]}}, "structure": {"cell": {"a": 5.759, "b": 8.807, "c": 10.266, "alpha": 77.9, "beta": 76.19, "gamma": 89.85}, "sites": [["As", "2i", 0.0648, 0.1369, 0.3318], ["As", "2i", 0.1881, 0.8271, 0.1626], ["As", "2i", 0.3766, 0.6764, 0.8339], ["As", "2i", 0.3911, 0.3616, 0.6723], ["S", "2i", 0.0543, 0.2759, 0.6262], ["S", "2i", 0.0985, 0.0804, 0.1213], ["S", "2i", 0.2475, 0.4236, 0.881], ["S", "2i", 0.2427, 0.3802, 0.2523], ["S", "2i", 0.311, 0.7761, 0.6228], ["S", "2i", 0.4986, 0.1182, 0.7556]], "relaxed_in": "r²SCAN+rVV10", "starting_structure": "a measured one from the Crystallography Open Database"}, "ground_state": {"method": "r²SCAN+rVV10", "program": "our DFT code", "energy_above_hull_meV_per_atom": 6, "magnetic_order": "none"}, "notes_on_the_results": {"notes": ["Charges from +2 to −2 were calculated, in a supercell of 60 atoms whose images lie 10.5 Å apart. There, at one mean-value k-point, away from Γ, VASP relaxed 18 defect structures with PBEsol, and then, with r²SCAN+rVV10, the best at each charge that the defect held. A relaxation stops, often at its first step in the second functional, once it is predicted to gain under 4 meV more in the first or 8 meV in the second, and that gain is counted. One that runs out of steps may have up to 50 meV left. The size correction (after Kumagai and Oba) uses a static permittivity of 5.6 to 9.5 by axis. Of three sites it is on the one that is lowest at a charge of 0, by 0.03 and 0.06 eV in PBEsol. Its other charges were started only there, and on another site its levels may differ. Of the six sites that S has, only three were calculated.", "Aligned by the mean electrostatic potential, HSE06's valence-band top lies 0.31 eV below r²SCAN+rVV10's, and its conduction-band bottom 0.30 eV above r²SCAN+rVV10's, whose gap is 2.03 eV with the supercell's settings. Unless it is said below, a deep level stays put while those edges move, so its depth changes by that edge's shift.", "The level (0/−2) takes more than one electron at once (negative U), and there the charge −1 lies 0.50 eV higher.", "At a charge of 0, it has 2 As at 1.83 Å, where S had 2 As at 2.27 Å, and lies 0.5 Å off the site. At a charge of −2, it has 2 As at 1.75 to 2.02 Å, where S had 2 As at 2.27 Å (of which 1 As is now 3.29 Å away), and lies 1.3 Å off the site, and one As atom has moved 0.9 Å towards the defect's site.", "That near the conduction-band bottom, and at so high a charge, (0/−2) may not lie in the gap at all, given the error of the correction for the cell's size.", "With the Fermi level at the valence-band top, the formation energy is 2.04 eV at a charge of +2 and 2.34 eV at +1. By these runs those charges are never stable, and in a larger cell the defect may not keep them.", "The level (0/−2) lies inside r²SCAN's own conduction band, and would leave the gap if it moved with that edge to HSE06's. An electron that might trap itself beside it wasn't sought. Only the nearest neighbours are listed, so longer bonds may be left out. HSE06 often makes so wide a gap too narrow, by a few tenths of an eV or, in the widest, by over 2 eV, so levels may lie further from one edge or both than is given, and one just inside the true gap may be missed. The edges' error also passes into the formation energies of charged states, and of those with a shallow or localised carrier.", "The remaining notes are on the crystal's structure and ground state.", "The crystal lies 6 meV per atom above another structure of this formula, a measured one (COD 9008211) in space group P2_1/c."]}, "run_times": {"this_property": ["Our DFT code, r²SCAN single point (20 atoms, 24 k-points): 14 s on 4 vCPUs (AMD EPYC).", "Our DFT code, r²SCAN single point (20 atoms, 84 k-points): 11 s on 16 vCPUs (AMD EPYC).", "Our DFT code, r²SCAN single point with band energies, 4 runs (20 atoms): from 8 s (24 k-points, bands at 30 k-points) to 17 s (24 k-points, bands at 85 k-points) on 16 vCPUs (AMD EPYC), summing to 44 s.", "Our DFT code, HSE06 single point with band energies (20 atoms, 24 k-points, bands at 3 k-points): 2.2 min on 32 vCPUs (AMD EPYC).", "Our DFT code, r²SCAN DFPT Γ-point phonons, permittivity and Born charges with their ground state (20 atoms, 36 k-points, further k-points of its own for the field's response): 1.7 min on 16 vCPUs (AMD EPYC).", "pydefect, finite-size charge corrections, 18 runs: 2 to 3 s each on 4 vCPUs (Intel Xeon), summing to 37 s.", "Its runs, timed or not, include those on the perfect crystal, and any on an element, but not those behind its hull of competing phases."]}}